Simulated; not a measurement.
{"material": "amorphous SiO₂/largely crystalline HfO₂ with an oxide layer of Ga, at 3.6×10¹⁴ cations/cm²", "family": "thinner and thicker dipole layers between amorphous silica and largely crystalline hafnia", "design": {"dopant": "Ga", "codopant": null, "share": 50, "cations": 4}, "added_cations_1e14_per_cm2": {"Ga": 3.63}, "method": "Learned potentials made this structure. NEP89 quenched the two films, and PET-MAD relaxed them, and then, with every mass set to 25 u, melted the middle of the stack at 5000 K, held it at 3200 K for 4.5 ps, cooled it to 1400 K in 9 ps and then to 100 K, and relaxed it. r²SCAN at 500 eV (PAW, Γ point, dipole correction) then relaxed it for up to 12 steps, towards 0.12 eV/Å. Atoms tagged 0 stayed where the potentials put them, and those tagged 2 moved as one body. The undoped stacks' and crystalline oxides' values were calculated beforehand in the DFT code, with the same PAW files. A threshold shift is the vacuum step of a blank, which is the same stack with a layer of HfO₂, less this stack's. The blank's layer has as many cations as this one. What HSE06 adds to the blank is taken from a blank with eight. No cell was tested for whether bonds still join the silica to the hafnia.", "check_against_measurements": "At this dose the method failed its check. With La, Al and Y, mean shifts from the blank were 0.165 V off, where predicting no shift gives 0.166, though the three came out in the measured order. From the stack with no layer, which wasn't the check's zero, they were 0.05 V off. The measured values were interpolated or scaled from other doses, and the other elements and quantities are unchecked at this one. No measured shift was compared for Ga.", "limits": "There is no silicon channel, gate metal or fixed charge, and the layer was put at the interface by hand. The potentials have no explicit long-range electrostatics. PET-MAD's energies favour large dipoles more than r²SCAN's do, so it probably exaggerates differences between layers. The slab's free faces can set its gap. The melt's height is fixed by an assumed volume for each oxide, which the added thickness mostly repeats.", "note": "This is one small glass. Its step scatters from glass to glass by 0.6 to 1.2 V, depending on the layer, so only the mean of many is a prediction. A state's shares are as the DFT code divides it among the atoms, and another division would give other shares.", "zero_of_the_shifts": "The blank only adds HfO₂ to HfO₂, which should shift nothing, yet its vacuum step lies 0.21 ± 0.05 V from that of the stack with no layer, for an unknown cause. So the zero of these shifts is unsure by about that much, and those from the blank were mostly more negative than the measured ones.", "threshold_shift_of_all_cells_V": {"mean": 0.1, "standard_error": 0.074, "cells": 126, "mean_from_the_stack_with_no_layer": 0.311}, "r2SCAN": {"vacuum_step_hafnia_less_silica_eV": 0.037, "slab_gap_eV": 3.89, "highest_filled_state_shares": {"O": 0.95, "Si": 0.0, "Hf": 0.05, "Ga": 0.0}, "lowest_empty_state_shares": {"O": 0.59, "Si": 0.08, "Hf": 0.19, "Ga": 0.14}, "threshold_shift_V": -1.905, "largest_force_left_eV_per_angstrom": 0.118, "dopants": {"Ga": {"effective_coordination_number": 3.64, "oxygen_bond_angstrom": 1.824, "share_of_its_oxygens_on_Si": 0.13, "share_of_its_oxygens_on_Hf": 0.93}}, "Si_O_Si_bridges": 46, "oxygens_on_one_Si": 4, "O_O_bonds": 0}, "structure_from_the_learned_potentials": {"cell_angstrom": [10.5, 10.5, 28.0], "elements": "O O O O Si O O Si Si Si O O Si O O O O Si Si O O O O O Si Si O Si O O O O O Si Si Si O Si Si Si Si O O O O O O Si O O O O O O O O O O Si Si Si O O Si O O Si O O O Si O O O Hf O O Hf O O O Hf O O Hf O Hf Hf O O O O Hf Hf Hf O O O Hf Hf O O O O O O O Hf Hf Hf Hf O O Hf Hf O O O O Hf O O Hf Hf O Hf O Hf O O O Hf O O O O O O Hf O O O O O O Ga Ga O O Ga O O Ga O", "tags": "0100101111100111011011101001101010000000011100100110101000010000011011102121121212222122211211122112222222111111122211111211211212121212222212111111111111", "positions_angstrom": [[6.782, 2.084, 7.607], [9.682, 8.53, 10.696], [2.41, 1.189, 8.404], [6.141, 0.869, 5.367], [2.356, 8.737, 12.948], [6.708, 7.78, 6.636], [5.941, 7.964, 13.359], [9.311, 1.268, 11.954], [0.28, 5.342, 9.864], [7.027, 8.403, 12.275], [2.693, 2.782, 11.884], [4.824, 8.987, 5.488], [7.979, 6.825, 7.054], [5.222, 1.998, 12.086], [4.278, 6.132, 10.166], [0.596, 2.308, 17.078], [10.348, 5.186, 8.289], [2.375, 0.399, 9.78], [8.669, 7.401, 10.028], [9.706, 1.882, 8.009], [9.207, 1.023, 10.364], [8.506, 8.27, 12.987], [9.38, 5.977, 10.436], [5.014, 4.557, 7.804], [6.496, 1.033, 11.577], [10.426, 5.354, 6.674], [1.465, 5.712, 6.222], [1.103, 2.616, 11.311], [2.124, 9.354, 9.46], [2.702, 5.34, 8.499], [0.693, 3.836, 10.365], [10.083, 3.88, 6.117], [3.771, 0.767, 10.469], [9.359, 0.531, 8.844], [7.016, 2.098, 5.994], [4.957, 0.007, 6.095], [5.346, 5.989, 5.546], [6.513, 0.741, 8.464], [1.21, 9.049, 8.127], [5.143, 7.518, 6.155], [9.977, 2.309, 6.463], [7.244, 7.614, 10.829], [9.818, 10.421, 12.64], [10.392, 2.424, 12.364], [9.336, 6.486, 6.178], [7.905, 10.429, 8.482], [1.226, 1.165, 10.606], [2.366, 6.455, 7.372], [0.948, 1.643, 6.128], [6.599, 9.963, 11.891], [6.285, 1.246, 9.983], [7.331, 5.355, 7.243], [0.769, 8.282, 12.904], [8.602, 1.874, 5.654], [4.204, 3.475, 9.95], [1.222, 7.476, 7.918], [6.362, 3.542, 5.594], [3.753, 7.246, 7.018], [2.174, 0.802, 6.808], [2.984, 6.481, 11.166], [5.979, 4.816, 6.524], [10.334, 9.829, 8.403], [5.356, 10.391, 7.693], [4.13, 4.898, 9.12], [1.809, 9.721, 6.78], [1.492, 6.255, 10.502], [4.042, 2.261, 10.989], [3.577, 0.885, 5.988], [7.779, 1.711, 12.333], [3.232, 5.455, 12.382], [9.869, 8.834, 12.309], [8.545, 7.534, 8.373], [7.588, 5.553, 20.806], [4.465, 2.059, 16.732], [2.336, 6.672, 21.103], [2.392, 6.579, 19.102], [7.367, 1.995, 16.427], [9.338, 1.42, 21.104], [2.286, 9.137, 18.618], [7.586, 8.079, 20.614], [3.178, 8.191, 14.245], [4.086, 4.088, 22.203], [4.078, 2.831, 20.62], [5.836, 8.044, 22.566], [2.336, 1.423, 21.104], [7.884, 6.162, 16.671], [5.838, 6.67, 21.098], [4.085, 9.337, 22.201], [2.339, 5.238, 22.633], [10.434, 4.588, 15.044], [9.142, 6.972, 18.872], [0.583, 8.078, 20.617], [5.749, 1.967, 15.349], [0.777, 7.567, 18.257], [4.087, 2.936, 18.457], [5.839, 5.236, 22.626], [0.584, 2.829, 20.622], [5.747, 6.786, 18.901], [5.44, 8.695, 15.176], [5.837, 1.421, 21.103], [9.337, 2.793, 22.574], [2.334, 8.045, 22.572], [5.836, 10.485, 22.629], [2.337, 10.487, 22.63], [4.086, 0.306, 20.811], [7.586, 2.828, 20.619], [4.758, 9.401, 17.35], [1.465, 3.789, 15.994], [7.637, 2.279, 18.363], [1.349, 0.242, 17.836], [3.848, 7.742, 18.235], [4.857, 0.224, 14.717], [6.08, 3.906, 18.34], [0.586, 9.334, 22.202], [7.587, 9.333, 22.2], [9.337, 10.483, 22.631], [2.822, 5.076, 15.029], [2.519, 2.51, 14.595], [7.212, 8.857, 15.886], [8.555, 8.448, 17.335], [9.475, 1.702, 19.009], [7.587, 0.304, 20.812], [0.169, 3.43, 18.657], [3.582, 3.948, 13.603], [9.336, 8.042, 22.569], [7.29, 5.549, 18.425], [2.248, 7.414, 16.858], [7.588, 4.087, 22.199], [5.781, 1.403, 18.981], [9.335, 5.236, 22.628], [5.343, 3.581, 14.297], [0.587, 4.085, 22.206], [2.464, 1.584, 18.976], [5.835, 2.796, 22.571], [8.734, 4.032, 18.44], [0.587, 0.302, 20.811], [0.588, 5.551, 20.813], [2.335, 2.795, 22.576], [9.338, 6.67, 21.1], [4.078, 8.081, 20.617], [10.284, 9.427, 17.937], [4.085, 5.555, 20.812], [10.122, 7.526, 16.387], [4.71, 7.123, 16.227], [2.06, 0.066, 16.086], [6.005, 10.27, 18.181], [3.068, 6.812, 15.412], [0.401, 5.137, 17.533], [3.058, 8.02, 11.658], [2.914, 0.62, 14.632], [2.656, 3.987, 17.706], [2.493, 10.342, 13.022], [9.655, 5.755, 16.176], [7.752, 10.188, 18.156]]}, "structure_after_r2SCAN": {"cell_angstrom": [10.5, 10.5, 28.0], "elements": "O O O O Si O O Si Si Si O O Si O O O O Si Si O O O O O Si Si O Si O O O O O Si Si Si O Si Si Si Si O O O O O O Si O O O O O O O O O O Si Si Si O O Si O O Si O O O Si O O O Hf O O Hf O O O Hf O O Hf O Hf Hf O O O O Hf Hf Hf O O O Hf Hf O O O O O O O Hf Hf Hf Hf O O Hf Hf O O O O Hf O O Hf Hf O Hf O Hf O O O Hf O O O O O O Hf O O O O O O Ga Ga O O Ga O O Ga O", "tags": "0100101111100111011011101001101010000000011100100110101000010000011011102121121212222122211211122112222222111111122211111211211212121212222212111111111111", "positions_angstrom": [[6.782, 2.084, 7.607], [9.562, 8.533, 10.718], [2.41, 1.189, 8.404], [6.141, 0.869, 5.367], [2.162, 8.649, 12.986], [6.708, 7.78, 6.636], [5.747, 7.934, 13.357], [9.248, 1.235, 11.96], [0.211, 5.326, 9.881], [6.859, 8.378, 12.295], [2.604, 2.765, 11.893], [4.824, 8.987, 5.488], [7.979, 6.825, 7.054], [5.19, 2.013, 12.093], [4.225, 6.105, 10.213], [0.161, 2.138, 17.168], [10.348, 5.186, 8.289], [2.366, 0.399, 9.785], [8.579, 7.398, 10.044], [9.706, 1.882, 8.009], [9.194, 1.011, 10.362], [8.339, 8.252, 13.003], [9.304, 5.97, 10.423], [5.014, 4.557, 7.804], [6.427, 1.02, 11.583], [10.426, 5.354, 6.674], [1.465, 5.712, 6.222], [1.029, 2.581, 11.293], [2.135, 9.353, 9.448], [2.702, 5.34, 8.499], [0.598, 3.81, 10.368], [10.083, 3.88, 6.117], [3.727, 0.787, 10.515], [9.359, 0.531, 8.844], [7.016, 2.098, 5.994], [4.957, 0.007, 6.095], [5.346, 5.989, 5.546], [6.513, 0.741, 8.464], [1.21, 9.049, 8.127], [5.143, 7.518, 6.155], [9.977, 2.309, 6.463], [7.138, 7.595, 10.829], [9.718, 10.384, 12.662], [10.342, 2.379, 12.364], [9.336, 6.486, 6.178], [7.905, 10.429, 8.482], [1.181, 1.151, 10.565], [2.366, 6.455, 7.372], [0.948, 1.643, 6.128], [6.475, 9.95, 11.91], [6.252, 1.217, 9.978], [7.331, 5.355, 7.243], [0.585, 8.176, 12.914], [8.602, 1.874, 5.654], [4.155, 3.47, 9.949], [1.222, 7.476, 7.918], [6.362, 3.542, 5.594], [3.753, 7.246, 7.018], [2.174, 0.802, 6.808], [2.914, 6.42, 11.216], [5.979, 4.816, 6.524], [10.334, 9.829, 8.403], [5.356, 10.391, 7.693], [4.13, 4.898, 9.12], [1.809, 9.721, 6.78], [1.436, 6.212, 10.501], [3.993, 2.29, 11.032], [3.577, 0.885, 5.988], [7.726, 1.684, 12.308], [3.109, 5.392, 12.433], [9.712, 8.797, 12.342], [8.545, 7.534, 8.373], [7.082, 5.378, 20.939], [3.995, 1.848, 16.87], [1.83, 6.497, 21.236], [1.912, 6.432, 19.224], [6.896, 1.826, 16.584], [8.832, 1.246, 21.237], [1.822, 8.985, 18.695], [7.08, 7.904, 20.747], [2.908, 8.067, 14.31], [3.58, 3.914, 22.336], [3.572, 2.657, 20.753], [5.33, 7.87, 22.699], [1.83, 1.248, 21.237], [7.392, 5.956, 16.808], [5.332, 6.496, 21.231], [3.58, 9.163, 22.334], [1.833, 5.063, 22.766], [9.937, 4.409, 15.179], [8.657, 6.806, 19.004], [0.077, 7.904, 20.75], [5.298, 1.824, 15.504], [0.328, 7.42, 18.357], [3.609, 2.766, 18.586], [5.334, 5.062, 22.759], [0.078, 2.654, 20.755], [5.249, 6.606, 19.024], [5.077, 8.509, 15.218], [5.331, 1.246, 21.236], [8.831, 2.618, 22.707], [1.828, 7.87, 22.705], [5.33, 10.31, 22.762], [1.832, 10.312, 22.763], [3.58, 0.131, 20.944], [7.08, 2.654, 20.752], [4.311, 9.194, 17.432], [1.005, 3.651, 16.096], [7.148, 2.102, 18.524], [0.906, 0.088, 17.886], [3.396, 7.561, 18.351], [4.494, 0.07, 14.83], [5.581, 3.727, 18.491], [0.08, 9.159, 22.334], [7.081, 9.158, 22.332], [8.831, 10.309, 22.764], [2.286, 4.992, 15.055], [2.141, 2.393, 14.653], [6.811, 8.685, 15.994], [8.095, 8.297, 17.501], [8.994, 1.519, 19.125], [7.081, 0.129, 20.945], [-0.311, 3.214, 18.777], [3.214, 3.883, 13.731], [8.83, 7.867, 22.702], [6.808, 5.366, 18.565], [1.824, 7.226, 16.957], [7.082, 3.912, 22.332], [5.278, 1.216, 19.112], [8.83, 5.061, 22.761], [4.921, 3.463, 14.471], [0.081, 3.911, 22.339], [1.941, 1.438, 19.088], [5.33, 2.622, 22.704], [8.25, 3.85, 18.576], [0.081, 0.128, 20.944], [0.083, 5.376, 20.946], [1.829, 2.621, 22.709], [8.833, 6.495, 21.232], [3.572, 7.906, 20.75], [9.828, 9.29, 18.005], [3.58, 5.38, 20.944], [9.654, 7.326, 16.545], [4.328, 6.936, 16.264], [1.639, -0.083, 16.132], [5.511, 10.102, 18.288], [2.664, 6.701, 15.495], [-0.062, 4.909, 17.649], [2.928, 7.961, 11.714], [2.548, 0.51, 14.723], [2.249, 3.836, 17.757], [2.268, 10.25, 13.068], [9.163, 5.561, 16.333], [7.26, 10.022, 18.292]]}, "run_times": ["melt and quench of 2 cells with the learned potential PET-MAD, 64 runs (154 atoms): 1,950 to 4,652 s each on 4 vCPUs (AMD EPYC, Intel Xeon).", "r²SCAN relaxation, 128 runs (154 atoms): 86 to 663 s each on 16 vCPUs (AMD EPYC, Intel Xeon).", "HSE06 single point, 4 runs (154 atoms): 330 to 685 s each on 16 vCPUs (AMD EPYC, Intel Xeon)."]}